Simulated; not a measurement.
{"formula": "InCrTeO6", "space_group": "P-31c", "property": "magnetic ground state among collinear orders", "method": {"name": "r²SCAN+U (U = 1 eV on Cr)", "program": "dft", "known_error": "On oxides and halides with a U in our tests, it told rightly whether a magnet has a net moment or is an antiferromagnet in 158 of 184, missed measured ordered moments by 0.3 μB on average, and gave an order to 10 of 11 that really have none. Its competing phases and elements may have used one too. Put on one zero, their energies agreed within 0.13 meV per atom in nine of ten, but about one magnetic run in fifty ended in another state."}, "notes": ["The moments are spins alone, and a site's is that within a sphere whose radius is about 0.4 of its atom's shortest bond.", "The values with spin–orbit coupling rest on a further run, with no atom moved and the spins started along c. All the others leave it out.", "In our tests on oxides, the gap in r²SCAN with a U missed measured ones by 0.5 eV on average, and was about as often too wide as too narrow."], "caution": "Some of these results are doubtful; see the notes after them.", "structure": {"cell": {"a": 5.097, "c": 9.161}, "sites": [["In", "2b", 0, 0, 0], ["Cr", "2c", "1/3", "2/3", 0.25], ["Te", "2d", "2/3", "1/3", 0.25], ["O", "12i", 0.0077, 0.3594, 0.6351]], "relaxed_in": "r²SCAN+U (U = 1 eV on Cr)", "starting_structure": "a calculated one from the Open Quantum Materials Database"}, "values": {"magnetic_order": "antiferromagnetic", "kind_of_order_is_decided_in_this_method": true, "net_moment_μB_per_formula_unit": 0.0, "site_moments_μB": {"Cr": [2.41, -2.41]}, "with_spin_orbit": {"sizes_of_spin_moments_μB": {"Cr": 2.41}}, "without_it_on_the_same_k_points": {"sizes_of_spin_moments_μB": {"Cr": 2.41}}, "list_of_orders": [{"order": "the ground state's order (spins opposed in 2/3 of the Cr–Cr pairs at 5.10 Å and 1/3 at 5.44 Å)", "energy_meV_per_magnetic_atom": -5.6}, {"order": "spins opposed in 2/3 of the Cr–Cr pairs at 5.10 Å and half at 5.44 Å", "energy_meV_per_magnetic_atom": -5.6}, {"order": "spins opposed in 2/3 of the Cr–Cr pairs at 5.10 Å and 2/3 at 5.44 Å", "energy_meV_per_magnetic_atom": -5.6}, {"order": "spins opposed in none of the Cr–Cr pairs at 5.10 Å and all at 5.44 Å", "energy_meV_per_magnetic_atom": -0.1}, {"order": "parallel spins", "energy_meV_per_magnetic_atom": 0}]}, "ground_state": {"method": "r²SCAN+U", "program": "dft", "energy_above_hull_meV_per_atom": 13}, "notes_on_the_results": {"notes": ["By their coarse meshes of k-points, the list's energies can be several meV off.", "Spins are opposed in 2/3 of the Cr–Cr pairs at 5.10 Å and in 1/3 at 5.44 Å. The spins form (100) layers 1.5 to 2.9 Å apart, two up and two down.", "This is the lowest state found from seven collinear starts. The list's distances and energies, per Cr, are from rougher runs with fewer k-points, on the structure relaxed from parallel spins. With the full k-points, and relaxed only where that promised a gain, this state lies 5.6 meV per Cr below parallel spins. Relaxing this order promised next to no gain, so its structure is the one to which the parallel start relaxed. The list leaves out further states, from 0.0 up."]}}